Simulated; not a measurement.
{"formula": "W2TeSe2S", "space_group": "P3m1", "property": "band gap", "method": {"name": "HSE06, without phonons or spin–orbit coupling, but for the values that name the coupling", "program": "dft", "known_error": "In our tests on 27 semiconductors to which it gave under 1 eV, HSE06 missed the measured gap by 0.2 eV on average."}, "notes": ["The change that spin–orbit coupling makes to the gap is from HSE06 made self-consistent with it.", "In our tests on 16 gaps under 4 eV, HSE06 with the coupling was 0.2 eV narrower than measured on average, and it can be 1 eV narrower in an ionic crystal."], "caution": "Some of these results are doubtful; see the notes after them.", "structure": {"cell": {"a": 3.318, "c": 26.561}, "sites": [["W", "1a", 0, 0, 0], ["W", "1a", 0, 0, 0.4857], ["W", "1b", "1/3", "2/3", 0.2388], ["W", "1b", "1/3", "2/3", 0.7471], ["Te", "1a", 0, 0, 0.6759], ["Te", "1a", 0, 0, 0.8183], ["Se", "1a", 0, 0, 0.1763], ["Se", "1a", 0, 0, 0.3012], ["Se", "1b", "1/3", "2/3", 0.4232], ["Se", "1b", "1/3", "2/3", 0.5481], ["S", "1b", "1/3", "2/3", 0.057], ["S", "1b", "1/3", "2/3", 0.9429]], "relaxed_in": "r²SCAN+rVV10", "starting_structure": "a calculated one from the Alexandria database"}, "values": {"band_gap_eV": 0.19, "gap_type": "indirect", "valence_top_at": "M", "conduction_bottom_at": "K", "least_direct_gap_eV": 0.32, "least_direct_gap_at": "K", "band_gap_with_spin_orbit_eV": 0.0}, "ground_state": {"method": "r²SCAN+rVV10", "program": "dft", "energy_above_hull_meV_per_atom": 54, "band_gap_eV": 0.05, "band_gap_with_spin_orbit_eV": 0.0, "magnetic_order": "none"}, "notes_on_the_results": {"notes": ["With the coupling, any gap is under 0.05 eV.", "The remaining notes are on the crystal's structure and ground state.", "Spin–orbit coupling takes the ground state's density of states at the Fermi level from 0.00 to 0.03 per eV per atom."]}, "run_times": {"this_property": ["HSE06 single point with band energies, 2 runs (12 atoms, 64 k-points, bands at 4 k-points): 48 to 57 s each on 16 vCPUs (AMD EPYC).", "HSE06 single point (12 atoms, 64 k-points): 24 s on 16 vCPUs (AMD EPYC).", "HSE06+SOC single point with band energies (12 atoms, 64 k-points, bands at 1 k-point): 6.8 min on 32 vCPUs (Intel Xeon).", "Together these used 4.2 vCPU-hours."]}}